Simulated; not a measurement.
{"formula": "Cs3K2TlBr6", "space_group": "C2/m", "property": "refractive index and optical absorption", "method": {"name": "r²SCAN+rVV10 by independent particles, moved to HSE06's gap, without excitons, local fields, phonons or spin–orbit coupling", "program": "dft", "known_error": "In our tests on 54 crystals with direct gaps over 1.2 eV, it missed the refractive index measured below the gap by 3% on average, while Abbe numbers were about a quarter too high, and absorption near the edge was often only half the measured."}, "notes": ["If p, d or f levels of Tl form a band edge, spin–orbit coupling mixes them, which can shrink the spread between polarisations.", "The onsets share the error of HSE06's gap. In our tests on ten halides of Tl or Pb, HSE06 without spin–orbit coupling missed the measured gap by 0.3 eV on average, either way.", "In our tests on five halides of Tl or Pb, HSE06's gap with the coupling was 0.4 to 1.0 eV narrower than the measured one.", "Coordinates of k are in the reciprocal axes of the conventional cell.", "The remaining notes are on the crystal's structure and ground state.", "Without spin–orbit coupling, the gap in r²SCAN+rVV10 of a halide of Tl or Pb is typically about 10% too narrow.", "With spin–orbit coupling a gap in r²SCAN+rVV10 is usually too narrow, so it needn't be nearer the real one than the gap without."], "caution": "Some of these results are doubtful; see the notes after them.", "structure": {"cell": {"a": 21.264, "b": 4.837, "c": 9.795, "beta": 103.92}, "sites": [["Cs", "2a", 0, 0, 0], ["Cs", "4i", 0.3352, 0, 0.6645], ["K", "4i", 0.3324, 0, 0.1643], ["Tl", "2c", 0, 0, 0.5], ["Br", "4i", 0.1622, 0, 0.6027], ["Br", "4i", 0.1726, 0, 0.0698], ["Br", "4i", 0.4921, 0, 0.2618]], "relaxed_in": "r²SCAN+rVV10", "starting_structure": "a calculated one from the Alexandria database"}, "values": {"refractive_index_at_long_wavelengths": 1.71, "electronic_permittivity": 2.93, "refractive_index_at_589_nm": 1.75, "birefringence_at_long_wavelengths": 0.007, "birefringence_at_589_nm": 0.008, "abbe_number": 28, "onset_of_direct_absorption_at_1_per_μm_eV": 4.72, "onset_above_band_gap_eV": 0.09, "onset_of_direct_absorption_at_10_per_μm_eV": 5.34, "direct_absorption_at_589_nm_per_μm": 0, "efficiency_of_an_ideal_solar_cell_0.5_μm_thick_by_direct_absorption_percent": 0.0}, "ground_state": {"method": "r²SCAN+rVV10", "program": "dft", "energy_above_hull_meV_per_atom": 36, "magnetic_order": "none"}, "notes_on_the_results": {"notes": ["Every transition is moved up by 0.55 eV, which makes the least direct gap 4.72 eV, as in HSE06. The band gap in HSE06 is 4.63 eV, and without phonons nothing is absorbed between the two.", "The transition across r²SCAN+rVV10's least direct gap, at the zone-boundary point k = (1, 0, −0.5), is allowed: its Kane energy 2|p|²/m is 1.12 eV, as a mean over polarisations.", "Some polarisation reaches 1 per μm at 4.72 eV, and at 5.10 eV all of them do, a spread of 0.39 eV. The first polarisation lies at 6° from c and the last at 42° from a, 68° apart.", "Up to 12 eV, the mean ε₂, smoothed by 0.1 eV, has peaks of 3.9 at 6.3 eV and 3.7 at 9.7 eV.", "Spin–orbit coupling, which is left out, narrows the least direct gap by 0.28 eV, and may move the onsets by as much."]}, "run_times": {"this_property": ["HSE06 single point with band energies (12 atoms, 15 k-points, bands at 7 k-points): 27 s on 16 vCPUs (Intel Xeon).", "r²SCAN+rVV10 single point with independent-particle optics (12 atoms, 36 k-points, 132 bands, k·p interpolation between the k-points): 82 s on 4 vCPUs (Intel Xeon).", "r²SCAN+rVV10 single point with independent-particle optics (12 atoms, 36 k-points, 1 k-point for the optics, 37 empty bands): 55 s on 4 vCPUs (Intel Xeon).", "Together these used 16 vCPU-minutes."]}}